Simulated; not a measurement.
{"formula": "RbK3In2I6", "space_group": "C2/m", "property": "orbital make-up of the electronic states", "method": {"name": "r²SCAN+rVV10, with Löwdin's projections of the states", "program": "our DFT code", "known_error": "In our tests on 61 crystals, our DFT code and VASP agreed within 0.05 eV on a centre and 1 point on a share nine times in ten, but another choice of orbitals often changes a share by 10 to 60% of itself, and typically moves a centre by 0.1 eV, or by 0.3 for an early metal's d and 0.7 for a metal's p."}, "notes": ["Our DFT code projects the states on free atoms' orbitals, made orthogonal by Löwdin's method, and our own script averages over energy, so counts and shares are approximate.", "A shell's centre is the mean energy of the middle 80% of its filled states, over all its element's atoms, and its marks are the means around their 10% and 90% points. Its count includes its share of the bonds, so a formally empty shell has one too.", "Energies are from the valence-band top, and states are counted down to −17 eV. A shell may have gaps between its marks, so its centre is a mean and needn't be a level. Weight in a distant band can pull a mark far out, and the centre too.", "The shares of the highest filled and the lowest empty state are means over any states that are degenerate with them. Those within 0.3 eV can differ, since a flatter band nearby can outweigh that state.", "The rest of the states lies in shells that aren't named, such as most elements' outer s, or in no orbital, as between the atoms. Most metals' empty p shells aren't projected on, so their neighbours' counts and shares take in part of that weight.", "These states are calculated without spin–orbit coupling, which would split I 5p, In 5p and Rb 4p.", "The remaining notes are on the crystal's structure and ground state.", "The gap of a halide in r²SCAN+rVV10 is typically 25 to 35% too narrow, by our tests."], "structure": {"cell": {"a": 21.721, "b": 4.96, "c": 9.973, "beta": 103.83}, "sites": [["Rb", "2a", 0, 0, 0], ["K", "2c", 0, 0, 0.5], ["K", "4i", 0.334, 0, 0.1681], ["In", "4i", 0.3317, 0, 0.665], ["I", "4i", 0.1673, 0, 0.5821], ["I", "4i", 0.1701, 0, 0.0859], ["I", "4i", 0.4994, 0, 0.7406]], "relaxed_in": "r²SCAN+rVV10", "starting_structure": "a calculated one from the Alexandria database"}, "values": {"filled_shells": {"Rb 4p": {"electrons_per_atom": 6.0, "centre_eV": -10.37, "lower_mark_eV": -10.6, "upper_mark_eV": -10.3}, "K 3p": {"electrons_per_atom": 6.0, "centre_eV": -13.31, "lower_mark_eV": -13.4, "upper_mark_eV": -13.2}, "In 5s": {"electrons_per_atom": 2.0, "centre_eV": -2.55, "lower_mark_eV": -3.9, "upper_mark_eV": -0.1}, "In 5p": {"electrons_per_atom": 0.9, "centre_eV": null, "lower_mark_eV": null, "upper_mark_eV": -1.7}, "I 5p": {"electrons_per_atom": 5.6, "centre_eV": -1.68, "lower_mark_eV": -2.6, "upper_mark_eV": -1.0}}, "shares_within_0.3_eV_of_the_valence_band_top_percent": {"I 5p": 59, "In 5s": 37, "the rest": 3}, "shares_within_0.3_eV_of_the_conduction_band_bottom_percent": {"In 5p": 69, "I 5p": 6, "the rest": 25}, "shares_of_the_highest_filled_state_percent": {"I 5p": 62, "In 5s": 36, "the rest": 2}, "shares_of_the_lowest_empty_state_percent": {"In 5p": 63, "I 5p": 2, "the rest": 35}}, "ground_state": {"method": "r²SCAN+rVV10", "program": "our DFT code", "energy_above_hull_meV_per_atom": 31, "magnetic_order": "none"}, "notes_on_the_results": {"notes": ["Part of In 5p lies far down, among the s bands, which pull its lower mark down to −11.8 eV, and can pull its centre too, which comes out at −3.20 eV, so neither is given as a value.", "The highest energy at which Rb 4p holds most of the states is −10.29 eV, and the next band begins 6.30 eV above that. The highest energy at which K 3p holds most of the states is −13.19 eV, and the next band begins 1.15 eV above that."]}, "run_times": {"this_property": ["Our DFT code, r²SCAN+rVV10 single point with density of states (12 atoms, 75 k-points, 864-point k-mesh for the density of states): 1.9 min on 16 vCPUs (Intel Xeon)."]}}